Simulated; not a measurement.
{"film": "amorphous In–Ga–Zn oxide (In:Ga:Zn = 1:3:6)", "defect": "an oxygen vacancy", "method": "Plane-wave PAW DFT in VASP 6.6.1, with the potentials In_d, Ga_d_GW, Zn, O and H, at 450 eV, in a periodic amorphous cell of about 72 metal atoms, made self-consistent at the one k-point (¼, ¼, ¼). Each run begins with a rough one in PBEsol, which in a charged cell gives a BRMIX warning, as it starts from neutral atoms. Every run is a single point at a structure that r²SCAN relaxed in our DFT code, in a cell that a learned potential had quenched. A defect's structure is a minimum from a search about one site. It needn't be the lowest there, nor its charge the stable one. The cell has one defect for about 100 O, and a uniform background cancels any charge. Its O are matched to the perfect film's by the least movement, which also names any vacant site, and a distance from the defect is from the nearest of that site and its H. r²SCAN and LAK are meta-GGAs, and HSE06 is a screened hybrid. A shift is a core electron's binding energy, as XPS sees it, less its element's mean in the perfect cell. An initial-state shift has no hole, and is that of the depth of r²SCAN's 1s level, for the metals too. A shift with the hole comes from the cost in total energy of taking an electron from one atom's O 1s, In 3d, Ga 2p or Zn 2p shell and out of the cell, while the valence electrons relax, without spin, and the atoms and the other core electrons are held. That cost less the 1s level's depth is set against its mean over eight O, or two atoms of that metal, drawn at random from the perfect cell, and the difference is added to the initial-state shift. A defect's cell is aligned with the perfect one on the levels of the half of the atoms that lie furthest from the defect. The atoms described are any hydroxyl's O, the nearest metal to any H on metal and, where electrons are trapped, the nearby metal or pair of metals whose spheres gain most s electrons in r²SCAN. Beside an H, those must also match the metals that hold the electrons in our DFT code. If that leaves no O or no metal, the most changed one is added, which is that within 4 Å whose 1s level the defect moves most, up or down. In, Ga and Zn count as bonded to O within 2.65, 2.35 and 2.5 Å, and to H within 2.45, 2.2 and 2.25, and H to O within 1.3.", "film's_making": "The film is modelled by 8 cubic, periodic and stoichiometric cells of 154 atoms, with no surface and no hydrogen of their own. A learned potential cooled each from a melt, at 10 K/ps from 1,900 to 700 K, at no pressure. r²SCAN relaxed the cells to zero pressure, though a cube keeps a shear stress of about 1 GPa, and aged them: it put a vacancy (neutral, and +2) or a proton at each O, or a hydride beside each metal atom, relaxed, undid that and relaxed again, and kept any form that was over 0.04 eV lower with no O–O or metal–metal bond. A wider search can still find lower ones. A sputtered or ALD film isn't made so, and its structure may differ.", "known_errors": "An initial-state shift can have the wrong sign beside a defect: in our first 450 or so defects, r²SCAN's hole added 0.4 to 1.0 eV at a hydroxyl, and took 0.3 to 1.0 eV from a metal with trapped electrons, 0.2 ± 0.1 from a hydride's metal and 0.1 ± 0.2 from an O beside a vacancy. Beside a charged defect that was alone, with no free carriers, the shifts would be roughly 0.2 eV higher for each positive charge and lower for each negative one, which can be 100% of them, and that isn't added. The few drawn atoms leave the zero of the shifts with a hole unsure by about 0.04 eV, or 8% of a shift of 0.5 eV. In five defects' cells, a cutoff of 600 eV or four k-points moved r²SCAN's shifts by at most 0.01 eV, or 2% of their mean size. Between gases, such shifts were within about 5% of those of PySCF with all electrons, though each metal had only two or three gases. No larger cell was tried, and no second code has repeated a film.", "lab_check": "Against hydroxyls' measured O 1s shifts in eight crystalline hydroxides and oxyhydroxides, r²SCAN's were 14% (0.16 eV) off on average, mostly too small, which passes our bar of 25%. LAK's and HSE06's were 12% off. In amorphous InGaZnO₄, ZnGa₂O₄ and ZnAl₂O₄, seven separations of O 1s from a metal's line, less the same in that metal's own oxide, were 92% (0.23 eV) off in r²SCAN, which misses that bar, though the sources themselves scatter by 0.1 to 0.3 eV. The shifts of metal–metal bonds in GaSe and InSe had the right sign and were 33% too small, but are too few for a test. No shift at a vacancy or a hydride was checked.", "series": "XPS shifts: oxygen vacancies in amorphous In–Ga–Zn oxide (In:Ga:Zn = 1:3:6)", "cell": {"name": "cell 2, site 124, from a later search", "atoms_with_no_defect": "In7 Ga21 Zn42 O84", "side_Å": 12.38, "film's_density_g/cm³": 5.44}, "charge": "+2", "metals_about_the_vacant_site_in_the_perfect_film": "GaZn2", "atoms_within_4_Å_of_the_defect_or_described_below,_by_their_numbers_in_this_cell,_xyz_in_Å": "the vacant site: 0.00 0.00 0.00; Zn 49: -0.01 2.32 -0.29; Zn 57: -2.32 0.08 -0.64; O 139: 1.31 1.57 -1.44; Ga 24: 1.23 -0.99 2.00; O 130: -1.87 1.86 -0.11; O 116: -1.10 0.50 -2.45; O 145: -1.01 -2.19 -1.36; O 93: -0.38 -1.84 2.12; O 98: 2.18 -1.80 0.69; Zn 48: -1.43 -2.50 0.55; Ga 8: -0.41 -1.20 -2.72; O 101: -2.68 -1.08 0.86; O 129: 1.54 0.70 2.60; O 99: 1.43 -1.27 -2.72; O 117: 0.06 3.03 1.58; Zn 61: -1.86 2.36 1.79; Zn 41: 2.18 2.25 1.58; In 1: 2.53 -2.26 -1.27; Zn 54: -2.09 -1.02 2.88; O 86: -1.68 0.99 3.26; In 6: 0.26 2.07 -3.21; Ga 23: 3.05 2.08 -1.10; O 92: 3.74 1.18 0.30", "about_this_form": ["A wider search in r²SCAN has since found a lower form at this site and charge."], "atoms": [{"line": "O 1s of atom 130", "is": "the most changed O within 4 Å", "neighbours_(and_how_many_O_each_metal_has)": "Zn at 1.92 Å (4 O), Zn at 1.92 Å (4 O), Zn at 1.96 Å (4 O), In at 2.15 Å (6 O)", "from_the_defect_Å": 2.64, "in_the_perfect_film": "Zn at 1.94 Å (4 O), Zn at 1.95 Å (5 O), Zn at 1.97 Å (4 O), In at 2.08 Å (6 O)", "moved_from_there_Å": 0.13, "initial-state_shift_in_r²SCAN_eV": 0.25, "of_which_the_change_from_the_perfect_film_eV": 0.62, "shift_with_the_hole_eV": {"r²SCAN": 0.19, "LAK": 0.16, "HSE06": 0.17}}, {"line": "Zn 2p of atom 49", "is": "the most changed metal within 4 Å", "neighbours": "O at 1.90, 1.92, 2.00 and 2.13 Å; nearest metal Zn at 2.78 Å", "from_the_defect_Å": 2.34, "in_the_perfect_film": "O at 1.90, 1.95, 1.97 and 2.10 Å; nearest metal Zn at 2.75 Å", "moved_from_there_Å": 0.44, "initial-state_shift_in_r²SCAN_eV": 0.87, "of_which_the_change_from_the_perfect_film_eV": 0.78, "shift_with_the_hole_eV": {"r²SCAN": 0.72, "LAK": 0.71, "HSE06": 0.75}}], "other_atoms_within_4_Å": {"columns": "the atom (and its neighbours), its distance from the defect in Å, its initial-state shift in r²SCAN, and the change in that from the perfect film, in eV", "rows": ["Zn 57 (4 O, was 5 O) 2.41 0.18 0.62", "O 139 (InGaZn, was InGaZn2) 2.50 0.29 -0.09", "Ga 24 (4 O) 2.55 0.29 0.75", "O 116 (InGa2Zn) 2.73 0.49 0.19", "O 145 (GaZn2) 2.77 -0.04 0.17", "O 93 (GaZn3) 2.83 0.26 0.43", "O 98 (InGaZn) 2.91 -0.15 0.19", "Zn 48 (4 O) 2.94 -0.05 0.04", "Ga 8 (4 O) 3.00 -0.01 0.04", "O 101 (Zn4) 3.01 -0.14 0.28", "O 129 (GaZn3) 3.10 0.79 0.34", "O 99 (InGa2) 3.33 0.54 -0.01", "O 117 (GaZn3) 3.42 0.73 0.22", "Zn 61 (4 O) 3.50 0.12 0.08", "Zn 41 (5 O) 3.51 0.66 0.14", "In 1 (5 O) 3.62 0.26 0.04", "Zn 54 (5 O) 3.70 -0.41 0.13", "O 86 (GaZn3) 3.80 0.20 0.04", "In 6 (6 O) 3.83 0.22 0.24", "Ga 23 (4 O) 3.85 0.06 0.02", "O 92 (Ga2Zn) 3.93 0.00 0.02"]}, "initial-state_shifts_in_r²SCAN_of_the_cell's_83_O": {"mean_change_from_the_perfect_film_of_the_12_within_4_Å_eV": 0.2, "greatest_eV": {"here": 0.82, "at_the_same_sites_in_the_perfect_film": 0.78}, "number_over_+0.8_eV": {"here": 1, "at_the_same_sites_in_the_perfect_film": 0}}, "rough_addition_to_the_shifts_beside_the_defect_if_it_were_alone,_with_no_background_or_free_carriers,_as_a_point_charge_in_the_film's_calculated_static_permittivity_eV": 0.46, "mean_seconds_for_one_hole_on_16_vCPUs,_with_the_last_two_starting_from_r²SCAN's_orbitals": {"the start in PBEsol": 225, "r²SCAN": 259, "LAK": 322, "HSE06": 2225}, "run_times": ["r²SCAN ground state, with core levels and field gradients, in VASP, 2 runs (153 to 154 atoms): 357 to 946 s each on 16 vCPUs (AMD EPYC, Intel Xeon).", "single points with a core hole in r²SCAN, then LAK, then HSE06, in VASP, 2 runs (153 atoms): 2,871 to 3,197 s each on 16 vCPUs (Intel Xeon).", "LAK ground state, with core levels and field gradients, in VASP (153 atoms): 559 s on 16 vCPUs (AMD EPYC).", "HSE06 ground state, with core levels and field gradients, in VASP (153 atoms): 2,880 s on 16 vCPUs (Intel Xeon)."]}